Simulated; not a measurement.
{"formula": "CsKCN2", "space_group": "Cm", "property": "relaxed structure and formation energy", "method": {"name": "r²SCAN", "program": "dft", "known_error": "On compounds other than oxides and halides in our tests, it missed measured formation enthalpies by 0.06 eV per atom and volumes by 1.6% on average. Its competing phases and elements may have used any of our builds. Put on one zero, their energies agreed within 0.13 meV per atom in nine of ten, but about one magnetic run in fifty ended in another state."}, "notes": ["DFT took every step of the relaxation. No distortion of lower symmetry was looked for, except any that an order of spins or orbitals brings, so the crystal may be unstable against one.", "The hull is built from a list of measured and predicted phases of these elements, in the same method. Most of those were relaxed by a learned potential and then loosely by DFT, which in a few left the potential's cell as it was.", "A label such as N1 counts that element's sites, in the structure's order.", "The formation energy is relative to bcc Cs, bcc K, graphite and N₂ molecules.", "Our list of phases has no other structure of this formula, so none was compared.", "The gap in r²SCAN is typically 20 to 30% too narrow, by our tests."], "caution": "Some of these results are doubtful; see the notes after them.", "structure": {"cell": {"a": 6.408, "b": 6.097, "c": 5.881, "beta": 107.32}, "sites": [["Cs", "2a", 0, 0, 0], ["K", "2a", 0.3715, 0, 0.5746], ["C", "2a", 0.6486, 0, 0.2689], ["N", "2a", 0.5093, 0, 0.0721], ["N", "2a", 0.7888, 0, 0.4666]], "relaxed_in": "r²SCAN", "before_relaxation": {"source": "a calculated one from the Open Quantum Materials Database", "space_group": "Cm", "cell": {"a": 5.996, "b": 5.912, "c": 6.228, "beta": 109.02}, "sites": [["Cs", "2a", 0, 0, 0], ["K", "2a", 0.3528, 0, 0.5856], ["C", "2a", 0.6799, 0, 0.3074], ["N", "2a", 0.5272, 0, 0.1165], ["N", "2a", 0.835, 0, 0.4987]]}}, "values": {"formation_energy_eV_per_atom": -0.544, "energy_above_hull_meV_per_atom": 38, "cohesive_energy_eV_per_atom": 4.29, "band_gap_eV": 3.3, "gap_is_direct": false, "least_direct_gap_eV": 3.34, "density_g_per_cm3": 3.21, "volume_Å3_per_atom": 21.94, "magnetic_order": "none", "dimensions_of_bonding": 3, "is_polar": true, "nearest_neighbours_Å": {"C–N": 1.23, "K–N": 2.79, "Cs–N": 3.02}, "neighbours": {"Cs": "6 N at 3.02 to 3.40 Å and 3 C (1 at 3.11 and 2 at 3.44 Å) [1 more C at 3.98 Å]", "K": "6 N at 2.79 to 3.60 Å, 1 C at 2.88 Å and 1 Cs at 3.51 Å [2 more C at 3.61 Å]", "C": "2 N at 1.23 and 1.24 Å (180° apart), 1 K at 2.88 Å and 3 Cs (1 at 3.11 and 2 at 3.44 Å)", "N1": "1 C at 1.23 Å, 1 K at 2.79 Å and 4 Cs (2 at 3.08, 1 at 3.16 and 1 at 3.30 Å)", "N2": "1 C at 1.24 Å, 4 K (1 at 2.93, 2 at 3.13 and 1 at 3.60 Å) and 2 Cs at 3.02 and 3.40 Å"}, "lowest_mixture_of_other_formulas": [{"formula": "Cs2CN2", "space_group": "C2/m", "share_of_atoms": 0.5, "formation_energy_eV_per_atom": -0.566, "structure_is_from": "the Materials Project"}, {"formula": "K2CN2", "space_group": "C2/m", "share_of_atoms": 0.5, "formation_energy_eV_per_atom": -0.598, "structure_is_from": "the Materials Project"}], "energy_above_that_mixture_meV_per_atom": 38}, "notes_on_the_results": {"notes": ["Started from a learned potential's guess instead, DFT relaxes the crystal into another form, which isn't clearly lower.", "No moments survive from a start with parallel spins.", "The band gap is indirect, from the zone-boundary point k = (1, 0, −0.5) to Γ. The least direct gap lies at Γ. Here k is in the reciprocal axes of the conventional cell."]}, "run_times": {"relaxation_and_ground_state": ["The learned potential PET-MAD, first guess at the structure, which DFT may not use (5 atoms): 10 s on 4 vCPUs (AMD EPYC).", "r²SCAN single point, 4 runs (5 atoms): from 13 s to 15 s (both of those: 96 k-points, spin-polarised) on 4 vCPUs (Intel Xeon), summing to 55 s.", "r²SCAN relaxation, 4 runs (5 atoms): from 7 s (60 k-points, 2 steps) to 16 s (75 k-points, 7 steps) on 4 vCPUs (Intel Xeon), summing to 49 s.", "r²SCAN single point with band energies, 2 runs (5 atoms, 100 k-points): 8 s (bands at 30 k-points) and 15 s (bands at 203 k-points) on 4 vCPUs (Intel Xeon).", "Together these used 9.1 vCPU-minutes."]}}